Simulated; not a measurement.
{"formula": "DyMn2O5", "space_group": "Pbam", "property": "surface energy and band edges", "of": {"face": "(1 1 0)", "terminations": ["half a plane of O, with Mn at 0.27 Å, 2 O at 0.51 Å and Dy at 0.66 Å beneath it as cut", "half a plane of O, with Mn at 0.68 Å beneath it as cut"]}, "method": {"name": "r²SCAN+U (U = 1.7 eV on Mn) on a slab", "program": "our DFT code"}, "notes": ["The cut leaves half of one plane on each side, and a face that ends in a whole plane can have very different values.", "The cut breaks 12.6 Dy–O (2.32 to 2.46 Å) and 7.9 Mn–O (1.91 to 2.03 Å) bonds per nm², for the two new faces together.", "The slab's two sides differ, so its energy and stress are their means, and any pair of numbers is in the order of the terminations.", "With a U, the d or f electrons at a face may have several states, and no other was sought.", "The slab is bare and stoichiometric. A learned potential (PET-OMat) chose its cut.", "The remaining notes are on the crystal's structure and ground state.", "Dy is calculated as trivalent, with its 4f electrons held in the core, so their moment and levels are left out. Its PAW file is pslibrary's, regenerated with an added f projector that was set by agreement with VASP.", "In our tests on oxides, the gap in r²SCAN with a U missed measured ones by 0.5 eV on average, and was about as often too wide as too narrow.", "r²SCAN+U can choose the wrong magnetic order, or give one to a crystal that really has none."], "caution": "Some of these results are doubtful; see the notes after them.", "values": {"mean_surface_energy_J_per_m2": null, "ionisation_energy_eV": null, "electron_affinity_eV": null}, "structure": {"cell": {"a": 7.243, "b": 8.485, "c": 5.684}, "sites": [["Dy", "4g", 0.1369, 0.3287, 0], ["Mn", "4e", 0, 0, 0.2546], ["Mn", "4h", 0.0869, 0.6509, 0.5], ["O", "4f", 0, 0.5, 0.271], ["O", "4g", 0.163, 0.056, 0], ["O", "4h", 0.1513, 0.0676, 0.5], ["O", "8i", 0.1055, 0.7939, 0.2423]], "relaxed_in": "r²SCAN+U (U = 1.7 eV on Mn)", "starting_structure": "a calculated one from the Materials Project", "slab": {"atoms": 192, "thickness_A": 16.5, "surface_cell": {"a": 5.68, "b": 22.31, "gamma": 90.0}}}, "ground_state": {"method": "r²SCAN+U", "program": "our DFT code", "energy_above_hull_meV_per_atom": 0, "magnetic_order_without_4f_moments": "antiferromagnetic"}, "notes_on_the_results": {"notes": ["As cut, the slab has an electric field inside, from a polar cut or from charge that passes between its sides, and it wasn't relaxed. Another termination of this face needn't have one. Such a field tilts a slab's levels, and makes its energy depend on its thickness. So its figures are unreliable, and none is given as a value."], "on_the_method": {"known_error": "None applies, since it gives no value."}}, "run_times": {"this_property": ["The learned potential PET-OMat, first guess at the structure, which DFT may not use (64 atoms): 19 s on 4 vCPUs (AMD EPYC).", "The learned potential PET-OMat, screening and relaxations of candidate slabs, 5 runs: from 12 s (at most 96 atoms) to 10 min (at most 200 atoms, 8 faces) on 16 vCPUs, summing to 17 min.", "Our DFT code, r²SCAN+U relaxation in a fixed cell, 13 runs (spin-polarised): from 2.0 min (128 atoms, 3 k-points, cell with vacuum, 6 steps) to 34 min (192 atoms, 4 k-points, cell with vacuum, 7 steps) on 16 vCPUs, summing to 2.1 h.", "Our DFT code, r²SCAN+U single point, 24 runs (spin-polarised): from 20 s (64 atoms, 24 k-points) to 22 min (192 atoms, 10 k-points, cell with vacuum) on 16 vCPUs, summing to 2.5 h.", "Our DFT code, r²SCAN+U single point, 5 runs (spin-polarised, cell with vacuum): from 15 min (128 atoms, 80 k-points) to 63 min (192 atoms, 30 k-points) on 32 vCPUs, summing to 2.8 h.", "Our DFT code, r²SCAN+U single point with band energies, 5 runs (spin-polarised): from 29 s (64 atoms, 12 k-points, bands at 1 k-point) to 34 min (128 atoms, 20 k-points, bands at 29 k-points, cell with vacuum) on 16 vCPUs, summing to 96 min.", "Our DFT code, HSE06 single point with band energies (64 atoms, 8 k-points, bands at 3 k-points, spin-polarised): 29 min on 32 vCPUs (Intel Xeon).", "Our DFT code, HSE06 single point, 3 runs (128 atoms, 3 k-points, spin-polarised, cell with vacuum): 98 min to 7.8 h each on 32 vCPUs, summing to 15 h.", "Our DFT code, HSE06 single point, unfinished (64 atoms, 9 k-points, spin-polarised, cell with vacuum): 20 h on 16 vCPUs (Intel Xeon).", "Together these used 1023 vCPU-hours.", "These runs were for 6 cuts of its faces together."]}}